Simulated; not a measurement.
{"material": "amorphous SiO₂/largely crystalline HfO₂ with an oxide layer of 75% Lu and 25% Sr", "family": "dipole layers between amorphous silica and largely crystalline hafnia", "design": {"dopant": "Lu", "codopant": "Sr", "share": 25}, "added_cations_1e14_per_cm2": {"Lu": 5.44, "Sr": 1.81}, "method": "Learned potentials made this structure. NEP89 quenched the two films, and PET-MAD relaxed them, and then, with every mass set to 25 u, melted the middle of the stack at 5000 K, held it at 3200 K for 4.5 ps, cooled it to 1400 K in 9 ps and then to 100 K, and relaxed it. r²SCAN at 500 eV (PAW, Γ point, dipole correction) then relaxed it for up to 12 steps, towards 0.12 eV/Å. Atoms tagged 0 stayed where the potentials put them, and those tagged 2 moved as one body. The undoped stacks' and crystalline oxides' values were calculated beforehand in the DFT code, with the same PAW files. A threshold shift is the vacuum step of a blank, which is the same stack with a layer of HfO₂, less this stack's.", "check_against_measurements": "This method missed its check: for six elements, differences between mean shifts were 0.32 V off, where 0.25 was allowed and predicting no change gives 0.44. That supports a large change's direction, and not its size. The other quantities are unchecked. No measured shift was compared for Lu. Measured with Sr alone, in other stacks: the most negative of five caps of unknown dose (Kirsch et al., Applied Physics Letters, 2008), whose shifts were 0.25 to 0.6 V in size (Sivasubramani et al., VLSI Symposium 2007).", "limits": "There is no silicon channel, gate metal or fixed charge, and the layer was put at the interface by hand. The potentials have no explicit long-range electrostatics. PET-MAD's energies favour large dipoles more than r²SCAN's do, so it probably exaggerates differences between layers. The slab's free faces can set its gap. The melt's height is fixed by an assumed volume for each oxide, which the added thickness mostly repeats.", "note": "This is one small glass. Its step scatters from glass to glass by 0.6 to 1.2 V, depending on the layer, so only the mean of many is a prediction. A state's shares are as the DFT code divides it among the atoms, and another division would give other shares.", "zero_of_the_shifts": "The blank only adds HfO₂ to HfO₂, which should shift nothing, yet its vacuum step lies 0.26 ± 0.05 V from that of the stack with no layer, for an unknown cause. So the zero of these shifts is unsure by about that much, and those from the blank were mostly more negative than the measured ones.", "threshold_shift_of_all_cells_V": {"mean": -0.418, "standard_error": 0.079, "cells": 126, "mean_from_the_stack_with_no_layer": -0.154}, "r2SCAN": {"vacuum_step_hafnia_less_silica_eV": -1.66, "slab_gap_eV": 3.973, "highest_filled_state_shares": {"Si": 0.0, "O": 0.88, "Hf": 0.03, "Lu": 0.09, "Sr": 0.0}, "lowest_empty_state_shares": {"Si": 0.03, "O": 0.48, "Hf": 0.34, "Lu": 0.14, "Sr": 0.02}, "threshold_shift_V": 0.242, "largest_force_left_eV_per_angstrom": 0.575, "dopants": {"Lu": {"effective_coordination_number": 5.19, "oxygen_bond_angstrom": 2.224, "share_of_its_oxygens_on_Si": 0.5, "share_of_its_oxygens_on_Hf": 0.54}, "Sr": {"effective_coordination_number": 4.74, "oxygen_bond_angstrom": 2.501, "share_of_its_oxygens_on_Si": 0.6, "share_of_its_oxygens_on_Hf": 0.3}}, "Si_O_Si_bridges": 41, "oxygens_on_one_Si": 14, "O_O_bonds": 0}, "structure_from_the_learned_potentials": {"cell_angstrom": [10.5, 10.5, 29.0], "elements": "Si O O Si Si Si Si O O Si Si O Si O O O O O O Si O O Si O O O O Si O Si O Si O O O O O O Si O O O Si O Si O Si Si O Si O Si Si O O Si O O O O O O O Si O Si O O O O O O O O O Hf Hf Hf O O O Hf O Hf O Hf O Hf Hf Hf O O O Hf O O Hf Hf O O Hf Hf O O O Hf O O Hf O O Hf O O O O O Hf Hf O O Hf O O Hf O O Hf Hf O O O O O O O O O O O Hf O O O O Lu Sr Lu O O Lu O O O O O Lu Lu Sr O O O Lu", "tags": "0001100000110101011101100110010111110111010011111000110111100100101010101212122222122221221121121121212111221112112121221122122221112112112111221111111111111111111", "positions_angstrom": [[0.76, 0.581, 5.864], [4.452, 4.374, 8.03], [8.65, 3.185, 6.753], [8.67, 3.527, 12.598], [9.581, 5.042, 10.438], [4.683, 7.5, 6.563], [5.706, 1.906, 5.956], [0.191, 9.733, 6.57], [2.17, 0.05, 5.211], [8.631, 1.666, 6.164], [7.631, 7.27, 10.548], [1.562, 4.115, 13.768], [9.533, 9.768, 7.713], [7.274, 2.842, 13.16], [4.379, 6.017, 5.95], [8.407, 4.16, 11.159], [1.183, 1.844, 6.789], [1.744, 0.874, 9.88], [9.105, 6.594, 10.547], [7.88, 1.284, 12.76], [5.341, 3.475, 5.691], [5.781, 10.146, 9.316], [5.845, 7.898, 12.776], [3.704, 10.429, 7.466], [3.813, 7.754, 7.919], [7.735, 8.886, 10.565], [0.393, 4.99, 11.44], [9.352, 4.511, 7.356], [2.787, 3.875, 6.053], [1.402, 7.591, 14.882], [4.206, 8.718, 5.573], [9.916, 3.627, 16.504], [2.77, 5.895, 9.448], [6.624, 8.001, 14.189], [9.381, 2.013, 12.505], [7.852, 0.344, 14.01], [7.197, 1.58, 5.413], [2.555, 6.566, 15.4], [3.195, 4.334, 9.215], [6.662, 6.877, 11.789], [8.646, 0.603, 7.406], [3.137, 3.442, 10.643], [1.56, 3.396, 7.0], [2.054, 3.38, 8.545], [3.011, 7.558, 9.316], [9.48, 4.559, 13.518], [0.507, 5.137, 13.107], [2.922, 1.755, 10.661], [5.632, 9.374, 12.004], [7.62, 7.162, 7.712], [9.89, 1.242, 5.17], [4.726, 0.668, 8.496], [6.535, 9.966, 10.736], [3.026, 1.071, 12.132], [8.622, 8.436, 7.709], [1.058, 9.84, 9.962], [6.992, 6.789, 9.153], [4.208, 1.466, 9.742], [5.751, 1.123, 16.352], [9.582, 4.357, 8.952], [0.354, 4.46, 6.721], [3.707, 8.098, 10.638], [4.675, 0.869, 5.236], [4.265, 4.461, 6.405], [10.132, 9.996, 9.198], [3.661, 10.243, 5.841], [1.703, 8.549, 9.13], [8.454, 5.859, 7.128], [0.333, 7.945, 16.105], [5.608, 1.663, 7.573], [7.213, 0.808, 11.372], [6.298, 7.531, 6.825], [4.714, 4.869, 15.677], [6.539, 1.527, 23.827], [7.229, 10.336, 18.107], [5.101, 1.526, 22.302], [6.044, 1.498, 18.479], [10.357, 5.021, 22.297], [6.213, 10.274, 22.015], [8.984, 5.02, 23.766], [3.688, 6.781, 21.822], [10.351, 1.525, 22.299], [9.89, 3.402, 18.185], [5.099, 8.527, 22.307], [3.686, 10.279, 21.819], [7.686, 10.274, 23.4], [8.946, 3.265, 21.814], [3.482, 6.825, 19.68], [7.689, 6.773, 23.4], [7.69, 3.27, 23.398], [10.076, 1.562, 20.02], [2.234, 8.601, 19.79], [3.728, 8.531, 23.779], [0.902, 5.112, 18.577], [7.449, 4.916, 20.138], [8.939, 6.775, 21.815], [3.334, 10.29, 19.768], [8.659, 10.195, 19.64], [1.287, 8.526, 23.827], [10.058, 5.025, 20.16], [2.436, 6.775, 23.404], [8.572, 3.205, 19.763], [6.222, 3.274, 22.006], [7.528, 1.461, 19.977], [10.054, 10.263, 18.152], [3.376, 3.253, 19.696], [0.973, 3.273, 22.006], [6.545, 5.021, 23.827], [0.748, 1.511, 18.269], [2.218, 1.506, 19.77], [4.8, 8.502, 20.106], [2.438, 3.273, 23.401], [0.532, 4.852, 16.46], [7.563, 6.096, 17.994], [0.966, 6.775, 22.014], [2.043, 6.771, 18.177], [0.964, 10.276, 22.013], [8.611, 6.659, 19.732], [2.434, 10.276, 23.403], [8.98, 8.525, 23.77], [7.51, 8.384, 19.702], [6.031, 8.561, 18.241], [3.729, 1.526, 23.776], [3.695, 3.272, 21.818], [6.054, 4.912, 18.597], [6.214, 6.776, 22.016], [1.293, 5.023, 23.827], [10.35, 8.526, 22.299], [5.106, 5.023, 22.303], [2.937, 1.979, 15.459], [4.725, 3.273, 18.206], [10.061, 8.52, 20.078], [8.936, 10.276, 21.813], [4.795, 5.053, 20.173], [7.197, 3.205, 18.14], [6.54, 8.524, 23.83], [2.339, 5.037, 19.996], [4.777, 1.556, 20.171], [1.287, 1.529, 23.828], [10.002, 6.771, 18.231], [0.778, 8.514, 18.298], [4.678, 10.32, 18.314], [3.733, 5.024, 23.772], [8.98, 1.52, 23.772], [2.054, 10.344, 17.789], [8.935, 6.616, 16.367], [6.401, 3.237, 15.45], [2.661, 4.119, 15.694], [1.102, 9.472, 11.524], [2.088, 8.972, 14.312], [3.045, 9.215, 12.284], [0.04, 2.168, 16.17], [4.986, 8.892, 16.262], [0.581, 6.661, 13.72], [4.351, 7.496, 13.237], [8.575, 4.331, 15.984], [6.896, 9.74, 15.529], [3.726, 0.241, 16.342], [1.192, 1.51, 13.777], [7.587, 8.205, 16.745], [4.936, 6.729, 18.156], [1.988, 3.363, 18.065], [4.602, 6.958, 15.315]]}, "structure_after_r2SCAN": {"cell_angstrom": [10.5, 10.5, 29.0], "elements": "Si O O Si Si Si Si O O Si Si O Si O O O O O O Si O O Si O O O O Si O Si O Si O O O O O O Si O O O Si O Si O Si Si O Si O Si Si O O Si O O O O O O O Si O Si O O O O O O O O O Hf Hf Hf O O O Hf O Hf O Hf O Hf Hf Hf O O O Hf O O Hf Hf O O Hf Hf O O O Hf O O Hf O O Hf O O O O O Hf Hf O O Hf O O Hf O O Hf Hf O O O O O O O O O O O Hf O O O O Lu Sr Lu O O Lu O O O O O Lu Lu Sr O O O Lu", "tags": "0001100000110101011101100110010111110111010011111000110111100100101010101212122222122221221121121121212111221112112121221122122221112112112111221111111111111111111", "positions_angstrom": [[0.76, 0.581, 5.864], [4.452, 4.374, 8.03], [8.65, 3.185, 6.753], [8.282, 3.719, 12.472], [9.467, 5.078, 10.381], [4.683, 7.5, 6.563], [5.706, 1.906, 5.956], [0.191, 9.733, 6.57], [2.17, 0.05, 5.211], [8.631, 1.666, 6.164], [7.608, 7.298, 10.557], [1.202, 4.101, 13.682], [9.533, 9.768, 7.713], [6.809, 3.106, 12.851], [4.379, 6.017, 5.95], [8.178, 4.289, 10.998], [1.183, 1.844, 6.789], [1.742, 0.897, 9.883], [9.099, 6.659, 10.51], [7.38, 1.507, 12.709], [5.341, 3.475, 5.691], [5.674, 10.067, 9.324], [5.855, 7.806, 12.838], [3.704, 10.429, 7.466], [3.813, 7.754, 7.919], [7.667, 8.918, 10.614], [0.247, 4.899, 11.366], [9.352, 4.511, 7.356], [2.787, 3.875, 6.053], [0.92, 7.537, 14.75], [4.206, 8.718, 5.573], [9.006, 3.597, 16.061], [2.722, 5.892, 9.408], [6.766, 7.974, 14.17], [8.917, 2.159, 12.514], [7.076, 0.762, 14.044], [7.197, 1.58, 5.413], [1.909, 6.403, 15.384], [3.192, 4.337, 9.206], [6.655, 6.829, 11.793], [8.646, 0.603, 7.406], [3.141, 3.454, 10.646], [1.56, 3.396, 7.0], [2.054, 3.38, 8.545], [2.98, 7.545, 9.291], [9.148, 4.747, 13.356], [0.227, 5.168, 12.996], [2.946, 1.763, 10.649], [5.547, 9.273, 12.046], [7.62, 7.162, 7.712], [9.89, 1.242, 5.17], [4.726, 0.668, 8.496], [6.402, 9.924, 10.76], [3.046, 1.05, 12.11], [8.622, 8.436, 7.709], [1.062, 9.855, 9.948], [6.976, 6.819, 9.155], [4.217, 1.505, 9.717], [4.8, 1.031, 15.998], [9.582, 4.357, 8.952], [0.354, 4.46, 6.721], [3.625, 8.043, 10.663], [4.675, 0.869, 5.236], [4.265, 4.461, 6.405], [10.129, 10.006, 9.201], [3.661, 10.243, 5.841], [1.696, 8.569, 9.116], [8.454, 5.859, 7.128], [-0.345, 7.984, 15.71], [5.608, 1.663, 7.573], [6.912, 0.851, 11.338], [6.298, 7.531, 6.825], [4.177, 4.795, 15.85], [5.424, 1.475, 23.386], [6.153, 10.331, 17.792], [3.986, 1.474, 21.86], [4.943, 1.482, 18.076], [9.242, 4.969, 21.856], [5.098, 10.223, 21.574], [7.869, 4.968, 23.324], [2.572, 6.729, 21.381], [9.236, 1.473, 21.857], [8.831, 3.378, 17.742], [3.984, 8.475, 21.866], [2.57, 10.227, 21.378], [6.572, 10.222, 22.958], [7.831, 3.214, 21.373], [2.379, 6.76, 19.275], [6.574, 6.721, 22.959], [6.575, 3.218, 22.956], [8.98, 1.518, 19.589], [1.141, 8.556, 19.389], [2.613, 8.479, 23.338], [-0.187, 5.066, 18.19], [6.387, 4.939, 19.512], [7.824, 6.724, 21.374], [2.24, 10.238, 19.322], [7.634, 10.179, 19.224], [0.172, 8.474, 23.385], [8.946, 4.987, 19.739], [1.322, 6.724, 22.963], [7.468, 3.206, 19.295], [5.107, 3.222, 21.565], [6.438, 1.477, 19.554], [9.036, 10.267, 17.734], [2.28, 3.193, 19.308], [-0.142, 3.221, 21.565], [5.43, 4.97, 23.386], [-0.294, 1.443, 17.835], [1.125, 1.436, 19.37], [3.714, 8.451, 19.714], [1.323, 3.221, 22.96], [-0.338, 4.769, 16.063], [6.306, 6.274, 17.377], [-0.149, 6.723, 21.572], [0.959, 6.711, 17.829], [-0.151, 10.224, 21.572], [7.527, 6.651, 19.226], [1.319, 10.225, 22.962], [7.865, 8.473, 23.329], [6.421, 8.355, 19.458], [5.024, 8.506, 17.994], [2.614, 1.474, 23.335], [2.58, 3.22, 21.377], [4.894, 4.87, 17.938], [5.099, 6.724, 21.575], [0.178, 4.971, 23.386], [9.236, 8.474, 21.858], [3.99, 4.971, 21.862], [2.114, 1.843, 15.266], [3.538, 3.141, 17.739], [8.967, 8.46, 19.619], [7.821, 10.224, 21.372], [3.718, 4.984, 19.643], [6.089, 3.167, 17.65], [5.425, 8.473, 23.388], [1.233, 4.977, 19.628], [3.672, 1.493, 19.747], [0.172, 1.477, 23.387], [8.958, 6.65, 17.762], [-0.279, 8.465, 17.862], [3.637, 10.2, 17.905], [2.618, 4.972, 23.33], [7.864, 1.468, 23.331], [1.05, 10.267, 17.376], [7.902, 6.738, 15.831], [5.604, 3.029, 15.013], [1.944, 3.91, 15.757], [1.108, 9.526, 11.528], [1.931, 8.837, 14.378], [3.042, 9.162, 12.295], [-0.87, 2.115, 15.798], [4.52, 8.799, 15.949], [0.369, 6.743, 13.39], [4.36, 7.393, 13.297], [7.661, 4.256, 15.496], [6.36, 9.88, 15.541], [2.819, -0.051, 15.896], [0.804, 1.628, 13.276], [7.235, 8.45, 16.744], [3.766, 6.792, 17.708], [0.933, 3.308, 17.712], [3.905, 6.837, 15.342]]}, "run_times": ["melt and quench of 2 cells with the learned potential PET-MAD, 64 runs (163 atoms): 2,035 to 5,457 s each on 4 vCPUs (AMD EPYC, Intel Xeon).", "r²SCAN relaxation, 127 runs (163 atoms): 138 to 1,285 s each on 16 vCPUs (AMD EPYC, Intel Xeon).", "HSE06 single point, 4 runs (163 atoms): 678 to 1,212 s each on 16 vCPUs (Intel Xeon)."]}